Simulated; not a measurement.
{"formula": "W3NiP4", "space_group": "Pm", "property": "relaxed structure and formation energy", "method": {"name": "r²SCAN", "program": "our DFT code", "known_error": "On compounds other than oxides and halides in our tests, it missed measured formation enthalpies by 0.06 eV per atom and volumes by 1.6% on average. Its competing phases and elements may have used any of our builds. Put on one zero, their energies agreed within 0.13 meV per atom in nine of ten, but about one magnetic run in fifty ended in another state."}, "notes": ["A learned potential took the relaxation's first steps, and DFT finished it. No distortion of lower symmetry was looked for, except any that an order of spins or orbitals brings, so the crystal may be unstable against one.", "The values with spin–orbit coupling rest on a further run, with no atom moved. All the others leave it out. In our tests on six compounds, our DFT code and VASP differed by 0.01 eV per atom on average in the coupling's effect on the formation energy.", "The hull is built from a list of measured and predicted phases of these elements, in the same method. Most of those were relaxed by a learned potential and then loosely by DFT, which in a few left the potential's cell as it was.", "In our tests the cohesive energies of 22 transition metals missed by 0.4 eV per atom on average, and a compound carries its elements' errors in proportion.", "The states at the Fermi level are averaged over about 0.1 eV.", "A label such as W1 counts that element's sites, in the structure's order.", "The formation energy is relative to bcc W, ferromagnetic fcc Ni and black P (measured enthalpies usually start from red P or else from white P, which lies higher).", "Our list of phases has no other structure of this formula, so none was compared."], "values": {"formation_energy_eV_per_atom": -0.363, "energy_above_hull_meV_per_atom": 103, "cohesive_energy_eV_per_atom": 5.63, "band_gap_eV": 0.0, "states_at_fermi_level_per_eV_per_atom": 0.59, "unenhanced_sommerfeld_coefficient_mJ_per_K2_per_mol_of_atoms": 1.39, "density_g_per_cm3": 10.83, "volume_Å3_per_atom": 14.08, "magnetic_order": "none", "formation_energy_with_spin_orbit_eV_per_atom": -0.347, "band_gap_with_spin_orbit_eV": 0.0, "states_at_fermi_level_with_spin_orbit_per_eV_per_atom": 0.56, "dimensions_of_bonding": 3, "is_polar": true, "nearest_neighbours_Å": {"Ni–P": 2.38, "W–P": 2.41}, "neighbours": {"W1": "6 P (5 at 2.49 and 1 at 2.58 Å) and 6 W at 2.85 to 3.24 Å [WP₆ octahedron, angles 69 to 107°]", "W2": "6 P at 2.41 to 2.52 Å, 4 W (1 at 2.86, 1 at 2.94 and 2 at 3.24 Å) and 2 Ni at 2.95 Å [WP₆ octahedron, angles 69 to 104°]", "W3": "6 P at 2.41 to 2.52 Å, 4 W (2 at 2.85 and 2 at 3.24 Å) and 2 Ni at 2.91 and 2.92 Å [WP₆ octahedron, angles 70 to 111°]", "Ni": "6 P at 2.38 to 2.48 Å and 4 W (1 at 2.91, 1 at 2.92 and 2 at 2.95 Å) [NiP₆ octahedron, angles 71 to 107°]", "P1 and P2": "2 Ni at 2.38 to 2.40 Å, 4 W at 2.41 to 2.58 Å and 2 P at 2.82 to 2.88 Å", "P3": "1 Ni at 2.41 Å, 5 W (1 at 2.48, 2 at 2.49 and 2 at 2.50 Å) and 2 P at 2.88 Å", "P4": "5 W (1 at 2.41, 2 at 2.43 and 2 at 2.49 Å), 1 Ni at 2.48 Å and 2 P at 2.82 Å"}, "shortest_distances_of_other_pairs_Å": {"Ni–Ni": 3.24}, "lowest_mixture_of_other_formulas": [{"formula": "WP", "space_group": "P-6m2", "share_of_atoms": 0.5, "formation_energy_eV_per_atom": -0.426, "structure_is_by_analogy": true}, {"formula": "WNiP2", "space_group": "P6_3/mmc", "share_of_atoms": 0.5, "formation_energy_eV_per_atom": -0.507, "structure_is_from": "the Materials Project"}], "energy_above_that_mixture_meV_per_atom": 103}, "structure": {"cell": {"a": 5.66, "b": 3.24, "c": 6.141, "beta": 90.09}, "sites": [["W", "1a", 0, 0, 0], ["W", "1a", 0.4924, 0, 0.8955], ["W", "1b", 0.0172, 0.5, 0.3818], ["Ni", "1b", 0.5181, 0.5, 0.494], ["P", "1a", 0.3227, 0, 0.2751], ["P", "1a", 0.7979, 0, 0.6227], ["P", "1b", 0.1955, 0.5, 0.7509], ["P", "1b", 0.6959, 0.5, 0.1248]], "relaxed_in": "r²SCAN", "before_relaxation": {"source": "a guess, made by putting other elements into another crystal's structure, and relaxing or resizing it with learned potentials", "space_group": "Pm", "cell": {"a": 5.647, "b": 3.25, "c": 6.142, "beta": 90.77}, "sites": [["W", "1a", 0, 0, 0], ["W", "1a", 0.4968, 0, 0.9035], ["W", "1b", 0.0178, 0.5, 0.3855], ["Ni", "1b", 0.5163, 0.5, 0.5064], ["P", "1a", 0.3226, 0, 0.2787], ["P", "1a", 0.794, 0, 0.6216], ["P", "1b", 0.2009, 0.5, 0.7568], ["P", "1b", 0.703, 0.5, 0.1264]]}}, "notes_on_the_results": {"notes": ["Through its 6 P, W1 shares faces with 2 W, edges with 6 W, and corners with 4 W (W–P–W 120 to 126°) and 8 Ni. Through its 6 P, W2 shares faces with 2 W, edges with 2 W and 4 Ni, and corners with 12 W (W–P–W 120 to 140°). Through its 6 P, W3 shares faces with 2 Ni, edges with 6 W, and corners with 8 W (W–P–W 121 to 140°) and 4 Ni. Through its 6 P, Ni shares faces with 2 W, edges with 4 W and 2 Ni, and corners with 12 W.", "The relaxed crystal is itself among the listed phases, one built by analogy with a form of Cr₃NiP₄.", "No lower state came from starting with parallel or opposed spins."]}, "run_times": {"relaxation_and_ground_state": ["The learned potential PET-OMat, first guess at the structure, which DFT may not use (8 atoms): 10 s on 4 vCPUs (AMD EPYC).", "Our DFT code, r²SCAN single point, 8 runs (8 atoms): from 11 s (288 k-points, light settings) to 22 s (288 k-points, spin-polarised, light settings) on 4 vCPUs (AMD EPYC), summing to 2.2 min.", "Our DFT code, r²SCAN single point, 5 runs: from 8 s (8 atoms, 792 k-points) to 28 s (16 atoms, 160 k-points, spin-polarised, light settings) on 16 vCPUs, summing to 99 s.", "Our DFT code, r²SCAN relaxation (8 atoms, 336 k-points, 6 steps): 13 s on 16 vCPUs (AMD EPYC).", "Our DFT code, r²SCAN single point with band energies (8 atoms, 400 k-points, bands at 531 k-points): 16 s on 16 vCPUs (AMD EPYC).", "Our DFT code, r²SCAN single point with density of states (8 atoms, 180 k-points, 1,440-point k-mesh for the density of states): 10 s on 16 vCPUs (AMD EPYC).", "Our DFT code, r²SCAN+SOC single point with density of states (8 atoms, 180 k-points, 1,440-point k-mesh for the density of states): 41 s on 16 vCPUs (AMD EPYC).", "Together these used 57 vCPU-minutes."]}}